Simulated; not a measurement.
{"formula": "CsNaU2O7", "space_group": "P4/mmm", "property": "effective masses", "method": {"name": "r²SCAN without spin–orbit coupling or phonons, as the bare bands' conductivity masses, averaged over each edge's carriers at 300 K", "program": "The DFT code and BoltzTraP2 26.3.1"}, "notes": ["A carrier's mass is the harmonic mean over directions.", "The distance to the next band is the least at one k-point, among the states within 0.1 eV of the edge.", "A density-of-states mass gives the effective density of states at 300 K, and can lie under the conductivity mass where a band isn't parabolic.", "Values are capped at 50 mₑ. A heavier mass is only rough, and the interpolation's noise can make it far too light.", "In reality an actinide's 5f bands are much changed by spin–orbit coupling and by correlation, which are left out, so the figures for any edge that is made of them are only a rough guide.", "The remaining notes are on the crystal's structure and ground state.", "Where empty 5f levels set the gap, that in r²SCAN can be far narrower than a hybrid functional's, and we haven't tested it against measurement.", "With spin–orbit coupling a gap in r²SCAN is usually too narrow, so it needn't be nearer the real one than the gap without."], "caution": "Some of these results are doubtful; see the notes after them.", "structure": {"cell": {"a": 4.237, "c": 10.924}, "sites": [["Cs", "1a", 0, 0, 0], ["Na", "1b", 0, 0, 0.5], ["U", "2h", 0.5, 0.5, 0.3085], ["O", "1d", 0.5, 0.5, 0.5], ["O", "2h", 0.5, 0.5, 0.1363], ["O", "4i", 0, 0.5, 0.325]], "relaxed_in": "r²SCAN", "starting_structure": "a calculated one from the Alexandria database"}, "values": {"electron_mass_mₑ": 24, "electron_masses_by_direction_mₑ": {"in the ab plane": 19, "along c": "over 50"}, "electron_density_of_states_mass_mₑ": 12, "effective_density_of_conduction_states_at_300_K_per_cm3": 1.1e+21, "conduction_bottom_at": "M", "distance_to_the_next_conduction_band_eV": 0.03, "hole_mass_mₑ": 1.2, "hole_masses_by_direction_mₑ": {"in the ab plane": 1.7, "along c": 0.74}, "hole_density_of_states_mass_mₑ": 1.3, "effective_density_of_valence_states_at_300_K_per_cm3": 3.5e+19, "valence_top_at": "Γ", "distance_to_the_next_valence_band_eV": 0.21}, "ground_state": {"method": "r²SCAN", "program": "dft", "energy_above_hull_meV_per_atom": 56, "magnetic_order": "none"}, "notes_on_the_results": {"notes": ["Electrons, whose edge lies at M: 19.0 mₑ in the ab plane and 50 along c, with a harmonic mean of 23.9. Their density-of-states mass, with all bands and valleys, is 12.2 mₑ. At the edge's own wavevector, the next band lies 0.08 eV higher. Among the states within 0.1 eV of the edge, that vertical distance falls to about 0.03 eV."], "on_the_method": {"known_error": "We have no test on bands as narrow as its electrons', whose masses depend strongly on the functional, and whose real carriers often hop as small polarons."}}, "run_times": {"this_property": ["r²SCAN single point with band energies, 2 runs (11 atoms, 64 k-points): 19 s (bands at 40 k-points) and 26 s (bands at 75 k-points) on 4 vCPUs (Intel Xeon).", "r²SCAN single point with band energies, 3 runs (11 atoms, 64 k-points): from 6 s (bands at 320 k-points) to 18 s (bands at 117 k-points) on 16 vCPUs, summing to 36 s.", "BoltzTraP2, band interpolation and Boltzmann transport (11 atoms, 13 bands, 192 irreducible k-points): 5 s on 4 vCPUs (Intel Xeon).", "Together these used 13 vCPU-minutes."]}}